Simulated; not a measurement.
{"formula": "PrHo3S6", "space_group": "P2_1/m", "property": "lattice thermal conductivity", "of": {"temperature_K": 300}, "method": {"name": "the phonons' Boltzmann equation with three-phonon, four-phonon and isotope scattering, and wave-like tunnelling between branches, on forces from r²SCAN", "program": "Our DFT code, phono3py 4.13 and FourPhonon 1.3, with our own scripts for the force constants", "known_error": "In our test of r²SCAN near 300 K on 44 crystals that are bonded in three dimensions, it lay typically 13% above single crystals' measured values and 50% above polycrystals', and one in ten was off by a factor of 2."}, "notes": ["The crystal is taken as perfectly ordered, and any mixing of its elements on one kind of site, as in a solid solution, would usually lower the conductivity, and greatly if their masses differ widely.", "The conductivity is a mean over directions, for the perfect lattice as it is at 0 K, whether or not that survives to this temperature.", "The force constants were fitted to the forces in 70 randomly displaced supercells, with Born charges found by perturbation theory in our DFT code with r²SCAN.", "The strongest bonds set the cubic forces' share, which says little of a loosely held atom.", "The carriers' medians are weighted by the heat that each mode carries, and that of the free path needn't be the product of the other two. These medians follow whichever modes still carry the heat, so more scattering can raise them.", "Branches are counted from the lowest at each wavevector.", "The phonons' mesh has 325 wavevectors, and a listed mode's share of the heat is that of all its equivalent wavevectors together. The modes nearest Γ also stand for the longer waves that the mesh misses, so their shares, and those of the lowest frequencies, depend on the mesh.", "Tunnelling between branches is in the conductivity, and is left out of the shares of the heat and of the medians.", "An element's sites are numbered in the order in which the structure lists them.", "Wavevectors q are in the reciprocal axes of the conventional cell.", "Our tests of these vibrations against measurement had no crystal with a partly filled 4f shell in the core.", "The remaining notes are on the crystal's structure and ground state.", "Pr and Ho are calculated as trivalent, with their 4f electrons held in the core, so those moments and levels are left out. Their PAW files are pslibrary's, regenerated with an added f projector that was set by agreement with VASP.", "The gap in r²SCAN is typically 20 to 30% too narrow, by our tests."], "structure": {"cell": {"a": 11.043, "b": 3.979, "c": 11.321, "beta": 108.8}, "sites": [["Pr", "2e", 0.0497, 0.25, 0.1954], ["Ho", "2e", 0.1615, 0.25, 0.5871], ["Ho", "2e", 0.4421, 0.25, 0.3328], ["Ho", "2e", 0.6797, 0.25, 0.0019], ["S", "2e", 0.1195, 0.25, 0.9635], ["S", "2e", 0.3943, 0.25, 0.558], ["S", "2e", 0.4778, 0.25, 0.1115], ["S", "2e", 0.7332, 0.25, 0.7715], ["S", "2e", 0.8024, 0.25, 0.2514], ["S", "2e", 0.918, 0.25, 0.5928]], "relaxed_in": "r²SCAN", "starting_structure": "a calculated one from the Materials Project"}, "values": {"conductivity_W_per_m_K": 3.5, "conductivity_by_axis_W_per_m_K": {"a": 2.6, "b": 4.5, "c": 3.5}, "principal_conductivities_W_per_m_K": [2.6, 3.6, 4.5], "isotopically_pure_conductivity_W_per_m_K": 3.5, "conductivity_in_100_nm_grains_W_per_m_K": 2.3, "conductivity_by_axis_within_one_100_nm_grain_W_per_m_K": {"a": 1.6, "b": 3.2, "c": 2.1}, "frequency_below_which_heat_is_carried_in_100_nm_grains_cm-1": {"50%": 58, "90%": 114}, "percent_of_heat_by_the_lowest_three_branches_in_100_nm_grains": 46, "lattice_thermal_diffusivity_mm2_per_s": 2.2, "isochoric_heat_capacity_MJ_per_m3_K": 1.63, "heat_carriers": {"median_free_path_nm": 40, "median_speed_km_per_s": 2.2, "median_lifetime_ps": 18, "percent_of_heat_capacity_that_carries_half_the_heat": 0.88}, "frequency_below_which_heat_is_carried_cm-1": {"50%": 43, "90%": 102}, "percent_of_heat_by_frequency_cm-1": {"0 to 20": 8, "20 to 40": 36, "40 to 60": 22, "60 to 80": 13, "80 to 100": 10, "100 to 120": 5, "120 to 140": 2, "over 140": 4}, "percent_of_heat_by_branch": {"1": 17, "2": 21, "3": 22, "4": 4, "5": 3, "6": 3, "7 to 60": 29}, "modes_that_carry_the_most_heat": [{"branch": 3, "at": "q = (0, 0, 1/5)", "equivalent_wavevectors": 2, "frequency_cm-1": 31, "speed_km_per_s": 4.9, "lifetime_ps": 68, "percent_of_heat": 4.6}, {"branch": 3, "at": "q = (0, 1/13, 0)", "equivalent_wavevectors": 2, "frequency_cm-1": 31, "speed_km_per_s": 4.6, "lifetime_ps": 50, "percent_of_heat": 3.4}, {"branch": 3, "at": "q = (1/5, 0, 0)", "equivalent_wavevectors": 2, "frequency_cm-1": 30, "speed_km_per_s": 4.5, "lifetime_ps": 45, "percent_of_heat": 2.7}, {"branch": 3, "at": "q = (0, 1/13, 1/5)", "equivalent_wavevectors": 4, "frequency_cm-1": 42, "speed_km_per_s": 4.4, "lifetime_ps": 26, "percent_of_heat": 2.5}, {"branch": 2, "at": "q = (0, 1/13, 1/5)", "equivalent_wavevectors": 4, "frequency_cm-1": 24, "speed_km_per_s": 2.6, "lifetime_ps": 57, "percent_of_heat": 2.0}, {"branch": 1, "at": "q = (0, 0, 1/5)", "equivalent_wavevectors": 2, "frequency_cm-1": 15, "speed_km_per_s": 2.5, "lifetime_ps": 110, "percent_of_heat": 2.0}, {"branch": 3, "at": "q = (1/5, 1/13, 0)", "equivalent_wavevectors": 4, "frequency_cm-1": 39, "speed_km_per_s": 4.1, "lifetime_ps": 23, "percent_of_heat": 1.9}, {"branch": 3, "at": "q = (1/5, 1/13, −1/5)", "equivalent_wavevectors": 4, "frequency_cm-1": 44, "speed_km_per_s": 4.2, "lifetime_ps": 21, "percent_of_heat": 1.9}], "heat_capacity_weighted_anharmonic_linewidth_percent_of_frequency": 1.8, "cubic_forces_at_classical_thermal_displacements_percent_of_harmonic": 17, "four_phonon_percent_of_heat_carrying_phonons_scattering": 5, "tunnelling_percent_of_conductivity": 6}, "ground_state": {"method": "r²SCAN", "program": "our DFT code", "energy_above_hull_meV_per_atom": 0, "magnetic_order_without_4f_moments": "none"}, "notes_on_the_results": {"notes": ["The direction of the lowest principal value lies 1° from a.", "The conductivity would be 5% higher without four-phonon scattering, and 1% lower in the relaxation-time approximation.", "Our own correction for the longest sound waves, which phono3py's mesh samples poorly, gives 14% of the conductivity.", "The grains' walls are taken to scatter every phonon. The conductivity in grains includes 0.20 W/(m K) of tunnelling, which was calculated again with the walls' scattering added to the modes' widths. The values by axis within one grain include tunnelling.", "Tunnelling isn't calculated again for the mean values without four-phonon scattering and with one isotope of each element, but is held at 0.20 W/(m K).", "By the fitted force constants, the lowest optical mode at Γ is 43 cm⁻¹, moving the atoms mostly along b, with 79% of its kinetic energy on Ho (45% on Ho1 and 22% on Ho3) and 18% on S; and the lowest mode of the waves that double the cell, at q = (1/2, 0, 0), is 28 cm⁻¹, moving the atoms mostly along b, with 57% of its kinetic energy on Ho (51% on Ho1), 21% on S and 21% on Pr. Under 40 cm⁻¹ the fit can be off by tens of cm⁻¹, and can hide a weak instability. A mode can be low because its atoms are heavy, so these shares needn't show which atom is held most loosely.", "The 4f levels of Ho and Pr, which scatter phonons and hold heat in a real crystal, are left out.", "A separate calculation of its harmonic spectrum, by frozen waves, found no imaginary mode at its own wavevectors."]}, "run_times": {"this_property": ["Drawing of randomly displaced supercells: 2 s on 4 vCPUs (AMD EPYC).", "Our DFT code, r²SCAN single point, 74 runs: from 12 s (60 atoms, 4 k-points) to 64 s (100 atoms, 2×2×2 k-mesh) on 16 vCPUs, summing to 35 min.", "Our DFT code, r²SCAN DFPT permittivity and Born charges with their ground state (20 atoms, 48 k-points, 336-point k-mesh for the field's response in a reduced basis): 8.5 min on 16 vCPUs (AMD EPYC).", "phono3py and FourPhonon, phonon Boltzmann transport with three-phonon scattering and randomly sampled four-phonon processes, after a fit of force constants to given forces (20 atoms, 325 three-phonon q-points): 7.6 min on 16 vCPUs (AMD EPYC).", "Together these used 14 vCPU-hours."]}}